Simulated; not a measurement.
{"formula": "Ca6ZrS8", "space_group": "Fm-3m", "property": "elastic stiffness", "method": {"name": "r²SCAN, from the stresses under strains of about 1% with the atoms relaxed, at 0 K", "program": "dft", "known_error": "In our tests of r²SCAN on semiconductors and insulators without moments, the bulk modulus was typically 6% from the measured one (167 crystals), and the shear modulus 4%, mostly too high (57)."}, "notes": ["The constants are the independent ones, in Voigt's notation.", "The first three moduli are a polycrystal's, as Hill's means of Reuss's and Voigt's bounds, and they give the sound speeds and the Debye temperature. The hydrostatic bulk modulus is a single crystal's, in the limit of zero pressure. The minimum conductivity is Cahill's estimate of what vibrations alone would carry in the same solid fully disordered, at high temperature, and isn't the crystal's.", "An elastically stable crystal can still have unstable vibrations.", "The remaining notes are on the crystal's structure and ground state.", "The gap in r²SCAN is typically 20 to 30% too narrow, by our tests."], "structure": {"cell": {"a": 11.311}, "sites": [["Ca", "24d", 0, 0.25, 0.25], ["Zr", "4a", 0, 0, 0], ["S", "8c", 0.25, 0.25, 0.25], ["S", "24e", 0.2299, 0, 0]], "relaxed_in": "r²SCAN", "starting_structure": "a calculated one, made by putting other elements into a structure from the Materials Project or the Crystallography Open Database and relaxing it with the learned potential PET-OMat"}, "values": {"bulk_modulus_GPa": 54.7, "shear_modulus_GPa": 37.5, "young_modulus_GPa": 91.5, "poisson_ratio": 0.22, "elastically_stable": true, "elastic_constants_GPa": {"C11": 117, "C12": 23.4, "C44": 32.2}, "density_g_per_cm3": 2.7, "hydrostatic_bulk_modulus_GPa": 54.7, "bulk_modulus_bounds_GPa": [54.7, 54.7], "shear_modulus_bounds_GPa": [36.8, 38.1], "universal_anisotropy_index": 0.18, "bulk_over_shear_modulus": 1.46, "young_moduli_along_x_y_z_GPa": [110, 110, 110], "linear_compressibilities_along_x_y_z_per_TPa": [6.09, 6.09, 6.09], "longitudinal_sound_speed_km_per_s": 6.23, "transverse_sound_speed_km_per_s": 3.72, "mean_sound_speed_km_per_s": 4.12, "debye_temperature_K": 425, "minimum_lattice_thermal_conductivity_W_per_m_K": 0.91}, "ground_state": {"method": "r²SCAN", "program": "dft", "energy_above_hull_meV_per_atom": 0, "magnetic_order": "none"}, "run_times": {"this_property": ["r²SCAN relaxation in a fixed cell for the elastic constants, 2 runs (15 atoms, 4×4×4 k-mesh, 3 steps): 12 to 16 s each on 16 vCPUs (AMD EPYC).", "r²SCAN relaxation in a fixed cell for the elastic constants (15 atoms, 4×4×4 k-mesh, 2 steps): 11 s on 4 vCPUs (AMD EPYC).", "Together these used 8.2 vCPU-minutes."]}}